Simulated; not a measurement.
{"formula": "C12H28Br12Cu6N4Pb", "space_group": "R-3", "property": "relaxed structure and formation energy", "method": {"name": "r²SCAN+rVV10", "program": "dft", "known_error": "On molecular and organic crystals with hydrogen in our tests, none with a Hubbard U, it put 14 formation energies 0.1 eV per atom below their measured enthalpies, and made volumes 5% too small, on average. Its competing phases and elements may have used any of our builds. Put on one zero, their energies agreed within 0.13 meV per atom in nine of ten, but about one magnetic run in fifty ended in another state."}, "notes": ["The values with spin–orbit coupling rest on a further run, with no atom moved. All the others leave it out.", "The hull is built from a list of measured and predicted phases of these elements, in the same method. Most of those were relaxed by a learned potential and then loosely by DFT, which in a few left the potential's cell as it was.", "In our tests the cohesive energies of 22 transition metals missed by 0.4 eV per atom on average, and a compound carries its elements' errors in proportion.", "Without spin–orbit coupling, which lowers free atoms of Tl, Pb, Bi and Po, the cohesive energy is too high.", "The formation energy leaves out zero-point energy, which matters with so much hydrogen, and in our tests those of compounds rich in N–H bonds lay 0.06 to 0.19 eV per atom below their measured enthalpies.", "An organic compound can lie far above the hull and still keep, since its bonds change only over high barriers.", "The groups are judged by their atoms' distances, and leave out bonds to metals.", "A label such as N1 counts that element's sites, in the structure's order.", "Our list of phases has no other structure of this formula, so none was compared.", "r²SCAN binds monovalent Cu in halides too weakly against divalent Cu and the metal, by 0.3 to 0.5 eV for each Cu atom in our tests against measurement. So it makes the real CuCl, CuBr and CuI unstable, and halides with less Cu too stable.", "r²SCAN+rVV10 puts Cu's and Ag's filled d levels too high, so such a compound's gap is typically 0.6 to 1.1 eV too narrow, and can close.", "With spin–orbit coupling a gap in r²SCAN+rVV10 is usually too narrow, so it needn't be nearer the real one than the gap without."], "caution": "Some of these results are doubtful; see the notes after them.", "structure": {"cell": {"a": 11.168, "c": 22.587}, "sites": [["N", "6c", 0, 0, 0.1974], ["N", "6c", 0, 0, 0.3073], ["H", "6c", 0, 0, 0.1517], ["H", "6c", 0, 0, 0.3529], ["H", "18f", 0.0053, 0.1903, 0.1989], ["H", "18f", -0.0195, 0.8032, 0.6977], ["H", "18f", 0.0576, 0.2106, 0.694], ["H", "18f", 0.0423, 0.2049, 0.7982], ["Pb", "3a", 0, 0, 0], ["Cu", "18f", 0.074, 0.226, 0.5311], ["C", "18f", 0.0575, 0.9118, 0.7816], ["C", "18f", 0.0517, 0.9066, 0.7139], ["Br", "18f", 0.0287, 0.8053, 0.0834], ["Br", "18f", 0.0763, 0.2353, 0.4231]], "relaxed_in": "r²SCAN+rVV10", "before_relaxation": {"source": "a measured one from the Crystallography Open Database", "space_group": "R-3", "cell": {"a": 11.453, "c": 22.637}, "sites": [["N", "6c", 0, 0, 0.2006], ["N", "6c", 0, 0, 0.3105], ["H", "6c", 0, 0, 0.1609], ["H", "6c", 0, 0, 0.3507], ["H", "18f", 0.0015, 0.1785, 0.2082], ["H", "18f", 0.0093, 0.8264, 0.6955], ["H", "18f", 0.0432, 0.1957, 0.6977], ["H", "18f", 0.0533, 0.1986, 0.794], ["Pb", "3a", 0, 0, 0], ["Cu", "18f", 0.0828, 0.2391, 0.5399], ["C", "18f", 0.0554, 0.9135, 0.7782], ["C", "18f", 0.06, 0.9173, 0.7111], ["Br", "18f", 0.0192, 0.8048, 0.0824], ["Br", "18f", 0.0781, 0.2345, 0.4275]]}}, "values": {"formation_energy_eV_per_atom": -0.293, "energy_above_hull_meV_per_atom": 115, "cohesive_energy_eV_per_atom": 3.83, "band_gap_eV": 2.4, "gap_is_direct": true, "least_direct_gap_eV": 2.4, "density_g_per_cm3": 3.63, "volume_Å3_per_atom": 12.91, "magnetic_order": "none", "formation_energy_with_spin_orbit_eV_per_atom": -0.288, "band_gap_with_spin_orbit_eV": 2.16, "least_direct_gap_with_spin_orbit_eV": 2.16, "covalent_groups_of_non_metals_per_formula_unit": {"C6H14N2": 2}, "dimensions_of_bonding": 3, "is_polar": false, "nearest_neighbours_Å": {"N–H": 1.03, "H–C": 1.09, "Cu–Br": 2.44, "Pb–Br": 3.01}, "neighbours": {"N1 and N2": "1 H at 1.03 Å and 3 C at 1.50 Å", "H1 and H2": "1 N at 1.03 Å, facing 3 Br at 2.81 Å (N–H···Br 123 to 124°)", "H3, H4, H5 and H6": "1 C at 1.09 Å", "Pb": "6 Br at 3.01 Å [PbBr₆ octahedron, angles 85 to 95°]", "Cu": "4 Br at 2.44 to 2.51 Å and 2 Cu at 2.63 Å [CuBr₄ tetrahedron, angles 99 to 116°]", "C1 and C2": "2 H at 1.09 Å (109° apart), 1 N at 1.50 Å and 1 C at 1.53 Å (N–C–C 108 to 109°)", "Br1": "1 Cu at 2.46 Å and 1 Pb at 3.01 Å (Cu–Br–Pb 148°)", "Br2": "3 Cu (1 at 2.44, 1 at 2.49 and 1 at 2.51 Å)"}, "lowest_mixture_of_other_formulas": [{"formula": "NH4Br", "space_group": "P-43m", "share_of_atoms": 0.381, "formation_energy_eV_per_atom": -0.6, "structure_is_from": "the Materials Project"}, {"formula": "CH4", "space_group": "I-43m", "share_of_atoms": 0.238, "formation_energy_eV_per_atom": -0.258, "structure_is_from": "the Materials Project"}, {"formula": "Cu3Br4", "space_group": "P-43m", "share_of_atoms": 0.167, "formation_energy_eV_per_atom": -0.405, "structure_is_from": "OQMD"}, {"formula": "C", "share_of_atoms": 0.143}, {"formula": "PbBr2", "space_group": "Pnma", "share_of_atoms": 0.048, "formation_energy_eV_per_atom": -1.055, "structure_is_from": "the Materials Project"}, {"formula": "Cu", "share_of_atoms": 0.024}], "energy_above_that_mixture_meV_per_atom": 115}, "measured": ["Measured at an unlisted temperature: a = 11.453 Å and c = 22.637 Å (Chemical communications (Cambridge, England), 2020; COD 7126409). The relaxed volume is 5.1% smaller. In the measured cell, the relaxed fractional coordinates put every atom but H within 0.24 Å of its measured place, and every H within 0.31 Å. A measured place of H is often rough, above all where it was found with X-rays, which hardly see H and put it too near the atom that it is bonded to. One Cu atom's 2 nearest Cu in the measured crystal lie at a mean of 3.01 Å, and in the relaxed one the same atoms lie at a mean of 2.63 Å. Either the calculation or the measurement may be at fault, since published coordinates are often much less sure than the cell."], "notes_on_the_results": {"notes": ["DFT reaches this structure both by itself and after a learned potential has taken the relaxation's first steps. No distortion of lower symmetry was looked for, except any that an order of spins or orbitals brings, so the crystal may be unstable against one.", "Its volume ends 5% smaller than in the measured structure from which it began.", "Through its 6 Br, Pb shares corners with 6 Cu. Through its 4 Br, Cu shares edges with 2 Cu, and corners with 1 Pb and 2 Cu (Cu–Br–Cu 101°). That count leaves out N and C.", "The formation energy is relative to N₂ molecules, H₂ molecules, fcc Pb, fcc Cu, graphite and solid Br₂.", "No moments survive from a start with parallel spins.", "The band gap is direct, at Γ. The valence bands are as high at the zone-boundary point k = (0, 0, 1.5), to within 0.01 eV. Here k is in the reciprocal axes of the conventional cell.", "Its band edges weren't searched for again with spin–orbit coupling, so its gap with that may be too wide."]}, "run_times": {"relaxation_and_ground_state": ["The learned potential PET-MAD, first guess at the structure, which DFT may not use (63 atoms): 37 s on 4 vCPUs (AMD EPYC).", "r²SCAN+rVV10 single point, 3 runs (63 atoms): from 7 s (9 k-points) to 17 s (16 k-points, spin-polarised) on 16 vCPUs (AMD EPYC), summing to 39 s.", "r²SCAN+rVV10 relaxation, 4 runs (63 atoms): from 10 s (9 k-points, 3 steps) to 23 s (16 k-points, 8 steps) on 16 vCPUs (AMD EPYC), summing to 75 s.", "r²SCAN+rVV10 single point with band energies, 2 runs (63 atoms, 16 k-points): 19 s (bands at 26 k-points) and 22 s (bands at 39 k-points) on 16 vCPUs (AMD EPYC).", "r²SCAN+rVV10+SOC single point with band energies (63 atoms, 9 k-points, bands at 10 k-points): 26 s on 16 vCPUs (AMD EPYC).", "Together these used 51 vCPU-minutes."]}}